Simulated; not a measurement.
{"title": "Co-reactant's ligand exchange, on α-cristobalite SiO₂(101) with 4.9 single silanols per nm²: first CrO₂Cl₂ binds at O–H and loses Cl as HCl; and in this step H₂O replaces the grafted group's Cl with OH, releasing HCl", "sort": "co-reactant's ligand exchange", "process": "Steps of this sort occur in a co-reactant's half-cycle of atomic layer deposition. These molecules and this surface are one of many combinations that were calculated for comparison, and need not be a working process.", "equation": "O–CrO₂Cl* + H₂O → O–CrO₂(OH)* + HCl", "notation": "A star marks what is bound to the surface. The atoms before a grafted atom count the surface's hydrogens that its ligands have taken, and it may be bonded to more.", "surface": "α-cristobalite SiO₂(101) with 4.9 single silanols per nm², carrying the product of O–H* + CrO₂Cl₂ → O–CrO₂Cl* + HCl. Its Cr atom is bonded to one O of the face's own", "molecules": ["CrO₂Cl₂, dichlorodioxochromium", "H₂O, water", "HCl, hydrogen chloride"], "series": [{"series": "on α-cristobalite SiO₂(101) with 4.9 single silanols per nm²: first MO₂Cl₂ binds at O–H and loses Cl as HCl; and in this step H₂O replaces the grafted group's Cl with OH, releasing HCl", "what_changes": "the central atom M", "here": "Cr"}], "method": {"slab": "The slab was cut from the bulk crystal, with two sheets of tetrahedra. Its lowest layers are held at the bulk's places, and their cut bonds are capped with H. Its top was annealed with the learned potential PET-MAD-S 1.6, and r²SCAN+rVV10 then chose among several forms. The cell has r²SCAN+rVV10's own lattice constants. For this record DFT relaxed all but the 40 held atoms of the slab's 115 (CrSi₃₂H₁₅O₆₆Cl), in a periodic cell of 12.86 by 12.86 Å at 99° (1.63 nm²) that is 27.5 Å high.", "dft": "Plane-wave PAW DFT in our DFT code, with a cutoff of 540 eV (around which the plane waves fade out), the Γ point alone, Gaussian smearing of 0.01 eV and a dipole correction. Each gas is one molecule in a box, at the same cutoff. Structures were converged on r²SCAN+rVV10's own forces, to 0.03 eV/Å unless a doubt says otherwise, by our optimiser, in which a learned potential only chooses the next point. Each energy is then a single point with a search for lower electronic states, magnetic ones included. The values in HSE06-D3(BJ), rev-vdW-DF2, RPBE and ωB97M-V are such single points on r²SCAN+rVV10's structures, and not those methods' own minima or saddles. RPBE has no dispersion term, so can put a state that dispersion binds, as it does a large adsorbed molecule, far too high. The values on a finer k-mesh are single points on the same structures. VASP 6.6.1 repeated r²SCAN+rVV10's single points, with its own PAW datasets and a cutoff of 600 eV.", "search": "Paths were searched with the potential PET-MAD (PET-MAD-S 1.6, learned from r²SCAN without spin), with D3(BJ) added. From 1 choice of reacting atoms it relaxed 244 poses with the bonds half made, tried to climb from 32 of them to saddles, and drove the bonds from 20 other starts, and found 52 paths, repeats included. A second learned potential made 140 further searches for saddles and relaxed 200 poses of the adsorbed gas. The path that is given began as the second potential's proposal. 9 of the lowest paths were then tried in DFT. The record gives one that runs downhill from the gas if there is one, and otherwise the lowest, preferring those without side reactions. Each saddle has a negative curvature in DFT, and was followed down on both sides. A lower path, or another reaction altogether, may exist. Any barrier between the gas and the path's start wasn't searched for in DFT.", "clusters": "A value “on a cluster” is the slab's in ωB97M-V, plus the named method's less ωB97M-V's on H3ClCrO4, which is cut from each structure around the reacting atoms, with H on its 1 cut bonds. A gas is its own cluster. Those runs are our DFT code's, all-electron and scalar-relativistic, with the functionals in x2c-TZVPPall with added diffuse functions, and with no counterpoise correction. CCSD(T) is on restricted Hartree–Fock orbitals, with a frozen core and frozen natural orbitals, in x2c-TZVPPall, and MP2 adds the step to x2c-QZVPPall with diffuse functions, without extrapolating. Whatever the cluster leaves out, such as most of a molecule's binding by dispersion, stays the hybrid's. As a test of the cut, the change from r²SCAN+rVV10 to ωB97M-V in the barrier differs by 0.09 eV between cluster and slab, or 11% of that value.", "zero_point_terms": "They are harmonic, from the vibrations of 8 atoms at and around the reacting bonds, with all the others held. Each is for r²SCAN+rVV10's own states, and needn't suit a method whose value is between others.", "warnings": "The optimiser's points go through the program's interface for dynamics, which can warn of a trajectory's energy whenever the search jumps to an unrelated structure. A real change of electronic state at a given structure shows against its single point, and is then listed as a doubt."}, "known_errors": ["This sort of step missed our check against measurements. Against 4 measured apparent activation energies, of silanes with silica's OH and of water with Al–CH₃, with zero-point terms added, r²SCAN+rVV10 was off by 0.27 eV on average (31% of their mean size), and too low in 2. On the same structures the error was 0.26 eV (30%) in HSE06-D3(BJ), 0.28 eV (33%) in rev-vdW-DF2, 0.48 eV (56%) in RPBE. Of 5 differences over 0.3 eV between those cases, r²SCAN+rVV10 had the right sign in 3, and was off by 0.45 eV (55%) on average. One reference was measured in supercritical CO₂, and one is our slope through two measured rates. No barrier of a metal precursor, or on a nitride, was checked. As a rough test of energies, one molecule's ligand exchanges in r²SCAN+rVV10 released this share of a whole cycle's measured heat, which includes the film's condensation: 72% for Al₂O₃.", "In 97 random steps of this kind, searched with one potential, a second search with twice the tries found a path more than 0.1 eV lower, or one with no barrier, in 16, where barriers averaged 0.9 eV. Three slower ones hadn't ended, and neither search can find a mechanism that wasn't among its routes.", "On our structures, mostly of non-metals, VASP's single points repeated 133 of r²SCAN+rVV10's barriers to 0.008 eV on average (1% of their mean size), and 159 reaction energies to 0.012 eV (1%). A finer k-mesh moved such values by under 0.01 eV on average (under 1%), and by 0.17 eV at most.", "Energies are electronic ones, extrapolated to no smearing, with no zero-point, thermal or entropy terms and no spin–orbit coupling. They hold for this slab and coverage, and the slab's size wasn't varied for this case."], "reacting_bonds": {"site_and_mechanism": "at the grafted Cr, with the molecule's hydrogen going straight to the Cl", "bonds_to_form": ["H117–Cl115", "Cr112–O116"], "bonds_to_break": ["O116–H117"], "bonds_free_to_break_or_stay": ["Cr112–Cl115"]}, "outcome": "Two saddles were found on the path. The path's largest rise is from the adsorbed complex to the products apart.", "values": [{"quantity": "barrier", "definition": "The energy of saddle 1 less that of the adsorbed complex. It's the path's largest rise from a minimum to a later saddle. The path itself starts 0.37 eV above the latter, and no barrier between those two was calculated. In RPBE, another of the path's saddles or minima gives a larger value, which is the one given.", "eV": {"r²SCAN+rVV10": 0.79, "CCSD(T) on a cluster": null, "HSE06-D3(BJ)": 0.85, "rev-vdW-DF2": 0.85, "RPBE": 1.02, "ωB97M-V": 0.75, "r²SCAN+rVV10 on a finer k-mesh": 0.78, "r²SCAN+rVV10 in VASP": 0.8}, "agreement": "The slab's 4 methods with dispersion span 0.10 eV, or 13% of r²SCAN+rVV10's value.", "zero_point_term_to_add_eV": {"r²SCAN+rVV10": -0.03}}, {"quantity": "saddle's energy from the gas", "definition": "The energy of saddle 1 less that of the reactants apart. It's negative where the saddle lies below the gas's level. In RPBE, another of the path's saddles or minima gives a larger value, which is the one given.", "eV": {"r²SCAN+rVV10": 0.11, "CCSD(T) on a cluster": null, "HSE06-D3(BJ)": 0.19, "rev-vdW-DF2": 0.22, "RPBE": 0.68, "ωB97M-V": 0.14, "r²SCAN+rVV10 on a finer k-mesh": 0.11, "r²SCAN+rVV10 in VASP": 0.11}, "agreement": "The slab's 4 methods with dispersion agree on the sign, and span 0.11 eV, or 100% of r²SCAN+rVV10's value. RPBE, without dispersion, has the same sign as r²SCAN+rVV10.", "zero_point_term_to_add_eV": {"r²SCAN+rVV10": 0.08}}, {"quantity": "reverse barrier", "definition": "The energy of saddle 1 less that of the path's end. It's the largest such rise on the way back from the path's end. In RPBE, another of the path's saddles or minima gives a larger value, which is the one given.", "eV": {"r²SCAN+rVV10": 0.27, "CCSD(T) on a cluster": null, "HSE06-D3(BJ)": 0.3, "rev-vdW-DF2": 0.32, "RPBE": 0.4, "ωB97M-V": 0.29, "r²SCAN+rVV10 on a finer k-mesh": 0.27, "r²SCAN+rVV10 in VASP": 0.29}, "agreement": "The slab's 4 methods with dispersion span 0.05 eV, or 19% of r²SCAN+rVV10's value.", "zero_point_term_to_add_eV": {"r²SCAN+rVV10": 0.08}}, {"quantity": "largest rise", "definition": "Each method's own largest rise from one state to a later one, between the reactants and the products, among the states that it calculated. In r²SCAN+rVV10 it's from the adsorbed complex to the products apart.", "eV": {"r²SCAN+rVV10": 0.89, "CCSD(T) on a cluster": null, "HSE06-D3(BJ)": 0.93, "rev-vdW-DF2": 0.86, "RPBE": 1.02, "ωB97M-V": 0.79, "r²SCAN+rVV10 on a finer k-mesh": 0.89, "r²SCAN+rVV10 in VASP": 0.89}, "agreement": "The slab's 4 methods with dispersion span 0.14 eV, or 16% of r²SCAN+rVV10's value.", "zero_point_term_to_add_eV": {"r²SCAN+rVV10": -0.16}}, {"quantity": "adsorption energy", "definition": "The energy of the adsorbed complex less that of the reactants apart. It's negative where the gas binds, before it reacts. Only places near the reacting sites were searched.", "eV": {"r²SCAN+rVV10": -0.67, "CCSD(T) on a cluster": null, "HSE06-D3(BJ)": -0.66, "rev-vdW-DF2": -0.63, "RPBE": -0.34, "ωB97M-V": -0.61, "r²SCAN+rVV10 on a finer k-mesh": -0.67, "r²SCAN+rVV10 in VASP": -0.68}, "agreement": "The slab's 4 methods with dispersion agree on the sign, and span 0.06 eV, or 9% of r²SCAN+rVV10's value. RPBE, without dispersion, has the same sign as r²SCAN+rVV10.", "zero_point_term_to_add_eV": {"r²SCAN+rVV10": 0.11}}, {"quantity": "reaction energy", "definition": "The energy of the products apart less that of the reactants apart. It's negative where the step releases energy. The surface after was relaxed from this path's end, and may not be in its lowest form.", "eV": {"r²SCAN+rVV10": 0.22, "CCSD(T) on a cluster": null, "HSE06-D3(BJ)": 0.26, "rev-vdW-DF2": 0.23, "RPBE": 0.33, "ωB97M-V": 0.18, "r²SCAN+rVV10 on a finer k-mesh": 0.22, "r²SCAN+rVV10 in VASP": 0.2}, "agreement": "The slab's 4 methods with dispersion agree on the sign, and span 0.08 eV, or 36% of r²SCAN+rVV10's value. RPBE, without dispersion, has the same sign as r²SCAN+rVV10.", "zero_point_term_to_add_eV": {"r²SCAN+rVV10": -0.05}}, {"quantity": "reaction energy to the lowest product found", "definition": "The same equation's energy, to the lowest product of a separate search over sites and conformers, which a learned potential proposed and DFT relaxed. No path to that product was calculated. This case's series take this value. Its route or site, before it relaxed: at the grafted Cr, with the molecule's hydrogen going straight to the Cl. In it Cr112 is bonded to O114, O113, O116 and O105; O116 is bonded to H118 and Cr112.", "eV": {"r²SCAN+rVV10": 0.09, "HSE06-D3(BJ)": 0.12, "rev-vdW-DF2": 0.1, "RPBE": 0.24, "ωB97M-V": 0.07, "r²SCAN+rVV10 on a finer k-mesh": 0.09, "r²SCAN+rVV10 in VASP": 0.07}, "agreement": "The slab's 4 methods with dispersion agree on the sign, and span 0.05 eV. RPBE, without dispersion, has the same sign as r²SCAN+rVV10."}, {"quantity": "reaction energy before anything leaves", "definition": "The energy of the path's end less that of the reactants apart.", "eV": {"r²SCAN+rVV10": -0.16, "CCSD(T) on a cluster": null, "HSE06-D3(BJ)": -0.11, "rev-vdW-DF2": -0.11, "RPBE": 0.28, "ωB97M-V": -0.15, "r²SCAN+rVV10 on a finer k-mesh": -0.16, "r²SCAN+rVV10 in VASP": -0.18}, "agreement": "The slab's 4 methods with dispersion agree on the sign, and span 0.05 eV, or 31% of r²SCAN+rVV10's value. RPBE, without dispersion, has the opposite sign to r²SCAN+rVV10.", "zero_point_term_to_add_eV": {"r²SCAN+rVV10": 0.01}}, {"quantity": "desorption energy of what leaves", "definition": "The energy of the products apart less that of the path's end. It includes the surface's relaxation afterwards, and no barrier to it was searched for.", "eV": {"r²SCAN+rVV10": 0.38, "CCSD(T) on a cluster": null, "HSE06-D3(BJ)": 0.37, "rev-vdW-DF2": 0.34, "RPBE": 0.06, "ωB97M-V": 0.33, "r²SCAN+rVV10 on a finer k-mesh": 0.38, "r²SCAN+rVV10 in VASP": 0.38}, "agreement": "The slab's 4 methods with dispersion agree on the sign, and span 0.05 eV, or 13% of r²SCAN+rVV10's value. RPBE, without dispersion, has the same sign as r²SCAN+rVV10.", "zero_point_term_to_add_eV": {"r²SCAN+rVV10": -0.05}}], "rate_constants": {"about": "log₁₀ of rates in s⁻¹ over one saddle at one site, by harmonic transition-state theory. Each takes its method's energies, and r²SCAN+rVV10's quantum vibrations of the atoms that the zero-point terms cover, with those under 50 cm⁻¹ raised to that. The spread is that of the methods with dispersion. It isn't the whole error, since tunnelling, other paths, anharmonic motion and the other atoms' entropy are left out. None is given where a barrier is too low for the theory, or from a molecule that the method binds by under 3kT. They haven't been checked against measurements, and aren't rates of growth or etching.", "tables": [{"of": "From the gas over saddle 1. It's for a free site and an ideal gas at 1 Torr, and holds while adsorbed molecules mostly desorb again. None is given where they would mostly fill the site. In RPBE another saddle or minimum gives a larger rise, so there the step is probably slower. The products lie above this saddle, so the whole step can be far slower.", "rates": [{"celsius": 100, "log10_per_second": {"r²SCAN+rVV10": 0.0, "HSE06-D3(BJ)": -1.1, "rev-vdW-DF2": -1.4, "RPBE": -6.6, "ωB97M-V": -0.4}, "spread_in_decades": 1.4}, {"celsius": 200, "log10_per_second": {"r²SCAN+rVV10": 0.5, "HSE06-D3(BJ)": -0.3, "rev-vdW-DF2": -0.5, "RPBE": -4.7, "ωB97M-V": 0.2}, "spread_in_decades": 1.0}, {"celsius": 300, "log10_per_second": {"r²SCAN+rVV10": 0.9, "HSE06-D3(BJ)": 0.3, "rev-vdW-DF2": 0.0, "RPBE": -3.4, "ωB97M-V": 0.7}, "spread_in_decades": 0.9}, {"celsius": 400, "log10_per_second": {"r²SCAN+rVV10": 1.2, "HSE06-D3(BJ)": 0.7, "rev-vdW-DF2": 0.5, "RPBE": -2.4, "ωB97M-V": 1.0}, "spread_in_decades": 0.7}]}, {"of": "From the adsorbed complex over saddle 1. The molecule can desorb instead, so this doesn't rank gases by how readily they react. In RPBE another saddle or minimum gives a larger rise, so there the step is probably slower. The products lie above this saddle, so the whole step can be far slower.", "rates": [{"celsius": 100, "log10_per_second": {"r²SCAN+rVV10": 2.6, "HSE06-D3(BJ)": 1.7, "rev-vdW-DF2": 1.8, "RPBE": 0.5, "ωB97M-V": 3.1}, "spread_in_decades": 1.4}, {"celsius": 200, "log10_per_second": {"r²SCAN+rVV10": 4.9, "HSE06-D3(BJ)": 4.2, "rev-vdW-DF2": 4.2, "RPBE": 3.2, "ωB97M-V": 5.2}, "spread_in_decades": 1.0}, {"celsius": 300, "log10_per_second": {"r²SCAN+rVV10": 6.3, "HSE06-D3(BJ)": 5.8, "rev-vdW-DF2": 5.8, "RPBE": 5.0, "ωB97M-V": 6.6}, "spread_in_decades": 0.8}, {"celsius": 400, "log10_per_second": {"r²SCAN+rVV10": 7.4, "HSE06-D3(BJ)": 6.9, "rev-vdW-DF2": 6.9, "RPBE": 6.2, "ωB97M-V": 7.6}, "spread_in_decades": 0.7}]}, {"of": "Backwards from the path's end over saddle 1. The molecule can desorb instead, so this doesn't rank gases by how readily they react. In RPBE another saddle or minimum gives a larger rise, so there the step is probably slower.", "rates": [{"celsius": 100, "log10_per_second": {"r²SCAN+rVV10": 7.9, "HSE06-D3(BJ)": 7.5, "rev-vdW-DF2": 7.2, "RPBE": null, "ωB97M-V": 7.6}, "spread_in_decades": 0.7}, {"celsius": 200, "log10_per_second": {"r²SCAN+rVV10": 9.0, "HSE06-D3(BJ)": 8.7, "rev-vdW-DF2": 8.4, "RPBE": null, "ωB97M-V": 8.8}, "spread_in_decades": 0.6}, {"celsius": 300, "log10_per_second": {"r²SCAN+rVV10": 9.7, "HSE06-D3(BJ)": 9.5, "rev-vdW-DF2": 9.2, "RPBE": null, "ωB97M-V": 9.5}, "spread_in_decades": 0.5}, {"celsius": 400, "log10_per_second": {"r²SCAN+rVV10": 10.2, "HSE06-D3(BJ)": 10.0, "rev-vdW-DF2": 9.8, "RPBE": null, "ωB97M-V": 10.0}, "spread_in_decades": 0.4}]}]}, "notes": ["CCSD(T) on a cluster gave no energy for the surface before the step, saddle 1, saddle 2, the path's end, the adsorbed complex and the surface after the step. Its T₁ diagnostic of 0.036 is too large for one reference to be trusted."], "states": {"about": "All of these are r²SCAN+rVV10's, unless a key names another method. An atom's number is its place in the cell, and a bonded neighbour is any atom within about 1.3 times the sum of the covalent radii, which at a saddle can be a mere contact. Energies count from the surface before the step, with any arriving gas far away. An imaginary wavenumber is from DFT's curvature along a direction that the optimiser's model gave, so its size is a lower limit. Stiff vibrations are the harmonic ones above 1300 cm⁻¹, of the atoms around the reacting bonds alone. A slab's gap and edges are those of the whole thin slab at its k-points, surface states and underside included, so they aren't the material's own. Where a molecule has no bound empty level, its LUMO is a state of its box. The dipole is the whole cell's, and is positive where its positive end is on top.", "in_order": [{"state": "the surface before the step", "is": "a minimum", "lengths_Å": {"Cr112–Cl115": 2.11}, "bonded_neighbours_Å": {"Cr112": "O113 1.56, O114 1.57, O105 1.72, Cl115 2.11", "Cl115": "Cr112 2.11"}, "bader_charges_e": {"Cr112": 2.12, "Cl115": -0.4}, "gap_eV": {"r²SCAN+rVV10": 2.65, "HSE06-D3(BJ)": 3.93}, "band_edges_from_the_vacuum_eV": {"r²SCAN+rVV10": {"highest_filled": -8.24, "lowest_empty": -5.59}, "HSE06-D3(BJ)": {"highest_filled": -9.13, "lowest_empty": -5.2}}, "dipole_e_Å": -0.07}, {"state": "the arriving gas", "is": "a molecule of H₂O", "lengths_Å": {"O116–H117": 0.96}, "stiff_vibrations_per_cm": [1642, 3811, 3913], "bonded_neighbours_Å": {"O116": "H117 0.96, H118 0.96", "H117": "O116 0.96"}, "bader_charges_e": {"O116": -1.13, "H117": 0.57}, "homo_lumo_gap_eV": {"r²SCAN+rVV10": 7.22, "HSE06-D3(BJ)": 7.97}}, {"state": "the adsorbed complex", "is": "a minimum off the path, the lowest that was found with the gas whole, which may lie at another site", "energy_eV": -0.67, "lengths_Å": {"O116–H117": 0.98, "H117–O106": 1.71, "O116–H104": 1.82}, "stiff_vibrations_per_cm": [1650, 3362, 3845], "bonded_neighbours_Å": {"H104": "O100 0.98", "O106": "H109 0.97, Si82 1.64", "O116": "H118 0.96, H117 0.98", "H117": "O116 0.98"}, "bader_charges_e": {"H104": 0.64, "O106": -1.46, "O116": -1.21, "H117": 0.64, "sum over the atoms from the gas": 0.02}, "gap_eV": {"r²SCAN+rVV10": 2.59, "HSE06-D3(BJ)": 3.89}, "dipole_e_Å": 0.11}, {"state": "the path's start", "is": "a minimum", "energy_eV": -0.3, "lengths_Å": {"H117–Cl115": 3.78, "Cr112–O116": 4.21, "O116–H117": 0.97, "Cr112–Cl115": 2.15}}, {"state": "saddle 1", "is": "a saddle", "energy_eV": 0.11, "lengths_Å": {"H117–Cl115": 3.12, "Cr112–O116": 2.8, "O116–H117": 0.97, "Cr112–Cl115": 2.19}, "angles_deg": {"O116–H117–Cl115": 77, "Cr112–Cl115–H117": 66, "H117–O116–Cr112": 93, "Cl115–Cr112–O116": 74}, "imaginary_wavenumber_per_cm": 60, "stiff_vibrations_per_cm": [1651, 3723, 3844], "bonded_neighbours_Å": {"Cr112": "O114 1.55, O113 1.56, O105 1.73, Cl115 2.19", "Cl115": "Cr112 2.19", "O116": "H118 0.96, H117 0.97", "H117": "O116 0.97"}, "bader_charges_e": {"Cr112": 2.11, "Cl115": -0.51, "O116": -1.14, "H117": 0.6}, "gap_eV": {"r²SCAN+rVV10": 2.33, "HSE06-D3(BJ)": 3.59}, "dipole_e_Å": -0.23}, {"state": "intermediate 1", "is": "a minimum", "energy_eV": -0.2, "lengths_Å": {"H117–Cl115": 2.55, "Cr112–O116": 2.0, "O116–H117": 0.98, "Cr112–Cl115": 2.47}}, {"state": "saddle 2", "is": "a saddle", "energy_eV": 0.08, "lengths_Å": {"H117–Cl115": 1.82, "Cr112–O116": 1.86, "O116–H117": 1.06, "Cr112–Cl115": 3.21}, "angles_deg": {"O116–H117–Cl115": 153, "Cr112–Cl115–H117": 45, "H117–O116–Cr112": 101, "Cl115–Cr112–O116": 60}, "imaginary_wavenumber_per_cm": 130, "stiff_vibrations_per_cm": [1377, 2234, 3200], "bonded_neighbours_Å": {"Cr112": "O113 1.55, O114 1.56, O105 1.72, O116 1.86", "Cl115": "none", "O116": "H118 1.00, H117 1.06, Cr112 1.86", "H117": "O116 1.06"}, "bader_charges_e": {"Cr112": 2.19, "Cl115": -0.7, "O116": -1.17, "H117": 0.62}, "gap_eV": {"r²SCAN+rVV10": 1.48, "HSE06-D3(BJ)": 2.45}, "dipole_e_Å": -0.4}, {"state": "the path's end", "is": "a minimum", "energy_eV": -0.16, "lengths_Å": {"H117–Cl115": 1.31, "Cr112–O116": 1.75, "O116–H117": 1.79, "Cr112–Cl115": 3.86}, "stiff_vibrations_per_cm": [2474, 3448], "bonded_neighbours_Å": {"Cr112": "O114 1.56, O113 1.56, O116 1.75, O105 1.75", "Cl115": "H117 1.31", "O116": "H118 0.98, Cr112 1.75", "H117": "Cl115 1.31"}, "bader_charges_e": {"Cr112": 2.19, "Cl115": -0.4, "O116": -1.06, "H117": 0.39}, "gap_eV": {"r²SCAN+rVV10": 3.4, "HSE06-D3(BJ)": 4.7}, "dipole_e_Å": -0.29}, {"state": "the surface after the step", "is": "a minimum", "lengths_Å": {"Cr112–O116": 1.73}, "stiff_vibrations_per_cm": [3375], "bonded_neighbours_Å": {"Cr112": "O114 1.56, O113 1.56, O116 1.73, O105 1.77", "O116": "H118 0.99, Cr112 1.73"}, "bader_charges_e": {"Cr112": 2.19, "O116": -1.04}, "gap_eV": {"r²SCAN+rVV10": 3.52, "HSE06-D3(BJ)": 4.84}, "band_edges_from_the_vacuum_eV": {"r²SCAN+rVV10": {"highest_filled": -8.1, "lowest_empty": -4.58}, "HSE06-D3(BJ)": {"highest_filled": -9.0, "lowest_empty": -4.17}}, "dipole_e_Å": -0.23}, {"state": "the leaving gas", "is": "a molecule of HCl", "lengths_Å": {"H117–Cl115": 1.28}, "stiff_vibrations_per_cm": [2971], "bonded_neighbours_Å": {"Cl115": "H117 1.28", "H117": "Cl115 1.28"}, "bader_charges_e": {"Cl115": -0.29, "H117": 0.29}, "homo_lumo_gap_eV": {"r²SCAN+rVV10": 7.77, "HSE06-D3(BJ)": 8.29}}]}, "structures": {"about": "Positions in Å of the reacting groups and the atoms that hold them, with the vacuum along +z. The slab is periodic in its plane, so two bonded atoms may be printed a cell apart. The minima and saddles are r²SCAN+rVV10's.", "the path's start": "O105 4.92 11.67 14.25; Cr112 5.00 11.00 15.82; O113 4.94 12.11 16.90; O114 6.30 10.17 16.02; Cl115 3.33 9.68 16.11; O116 6.97 7.28 15.72; H117 6.17 7.39 15.17; H118 6.87 7.94 16.41", "saddle 1": "O105 4.80 12.02 14.39; Cr112 5.29 10.82 15.52; O113 5.80 11.52 16.82; O114 6.46 10.06 14.83; Cl115 3.42 9.73 15.84; O116 5.99 8.48 16.90; H117 5.97 7.94 16.10; H118 6.93 8.65 17.03", "saddle 2": "O105 5.02 11.72 14.24; Cr112 6.10 11.33 15.52; O113 5.67 12.00 16.85; O114 7.53 11.81 15.14; Cl115 3.56 9.40 15.91; O116 6.36 9.50 15.81; H117 5.36 9.16 15.87; H118 6.95 9.01 15.17", "the path's end": "O105 5.06 11.67 14.28; Cr112 6.30 11.35 15.48; O113 5.95 12.11 16.79; O114 7.70 11.80 14.95; Cl115 3.31 9.03 16.23; O116 6.32 9.64 15.84; H117 4.61 9.23 16.17; H118 6.90 9.11 15.25"}, "run_times": ["search for the lowest product with the learned potential PET-MAD and D3(BJ), 2 runs (117 to 118 atoms): 489 to 495 s each on 16 vCPUs (AMD EPYC).", "first guesses at the step's saddles with the learned potential PET-MAD and D3(BJ), 2 runs (117 to 118 atoms): 288 to 298 s each on 16 vCPUs (AMD EPYC, Intel Xeon).", "relaxations with a learned potential, and not DFT, 3 runs (115 to 118 atoms): 25 to 44 s each on one shared H100.", "checks of the proposed structures with the learned potential PET-MAD and D3(BJ), 3 runs (117 to 118 atoms): 35 to 612 s each on 8 vCPUs (AMD EPYC, Intel Xeon).", "r²SCAN+rVV10 relaxation in our DFT code, with the learned potential PET-MAD choosing the steps, 17 runs (112 to 118 atoms): 32 to 189 s each on 16 vCPUs (AMD EPYC, Intel Xeon).", "r²SCAN+rVV10 single point in our DFT code, with a search for lower electronic states, 24 runs (112 to 118 atoms): 43 to 348 s each on 16 vCPUs (AMD EPYC, AMD EPYC 9755, Intel Xeon, Intel Xeon 6975P-C).", "r²SCAN+rVV10 relaxation of a molecule in our DFT code, with the learned potential PET-MAD choosing the steps, 3 runs (2 to 5 atoms): 12 to 18 s each on 8 vCPUs (AMD EPYC, Intel Xeon).", "r²SCAN+rVV10 single point of a molecule in our DFT code, with a search for lower electronic states, 5 runs (2 to 5 atoms): 15 to 65 s each on 8 vCPUs (AMD EPYC, AMD EPYC 9755, Intel Xeon).", "search for the step's paths with the learned potential PET-MAD and D3(BJ) (118 atoms): 3,326 s on 16 vCPUs (AMD EPYC).", "searches for saddles and their ends with a learned potential, and not DFT, 3 runs (118 atoms): 25 to 79 s each on one shared H100.", "r²SCAN+rVV10 search for saddles and their ends in our DFT code, with the learned potential PET-MAD choosing the steps (118 atoms): 1,999 s on 16 vCPUs (AMD EPYC).", "rev-vdW-DF2 single point in our DFT code, with a search for lower electronic states, 2 runs (115 to 116 atoms): 76 to 146 s each on 16 vCPUs (AMD EPYC, Intel Xeon).", "RPBE single point in our DFT code, with a search for lower electronic states, 2 runs (115 to 116 atoms): 38 to 47 s each on 16 vCPUs (AMD EPYC).", "HSE06-D3(BJ) single point in our DFT code, with a search for lower electronic states, 2 runs (115 to 116 atoms): 15 to 16 s each on one H100.", "ωB97M-V single point in our DFT code, with a search for lower electronic states, 2 runs (115 to 116 atoms): 33 to 34 s each on one H100.", "rev-vdW-DF2 single point of a molecule in our DFT code, with a search for lower electronic states, 2 runs (2 to 3 atoms): 11 to 16 s each on 8 vCPUs (AMD EPYC, Intel Xeon).", "RPBE single point of a molecule in our DFT code, with a search for lower electronic states, 2 runs (2 to 3 atoms): 6 to 10 s each on 8 vCPUs (AMD EPYC, Intel Xeon).", "HSE06-D3(BJ) single point of a molecule in our DFT code, with a search for lower electronic states, 2 runs (2 to 3 atoms): 12 to 18 s each on 8 vCPUs (AMD EPYC, Intel Xeon).", "ωB97M-V single point of a molecule in our DFT code, with a search for lower electronic states, 2 runs (2 to 3 atoms): 34 to 53 s each on 8 vCPUs (AMD EPYC, Intel Xeon).", "rev-vdW-DF2 single points on 5 structures in our DFT code, with a search for lower electronic states (118 atoms): 296 s on 16 vCPUs (Intel Xeon).", "RPBE single points on 5 structures in our DFT code, with a search for lower electronic states (118 atoms): 193 s on 16 vCPUs (AMD EPYC).", "HSE06-D3(BJ) single points on 5 structures in our DFT code, with a search for lower electronic states (118 atoms): 69 s on one H100.", "ωB97M-V single points on 5 structures in our DFT code, with a search for lower electronic states (118 atoms): 211 s on one H100.", "r²SCAN+rVV10 single points on 5 structures in our DFT code, with a search for lower electronic states (118 atoms): 1,370 s on 16 vCPUs (AMD EPYC).", "r²SCAN+rVV10 force constants by finite differences in our DFT code, 6 runs (115 to 118 atoms): 384 to 612 s each on 16 vCPUs (AMD EPYC, Intel Xeon).", "r²SCAN+rVV10 force constants by finite differences in our DFT code, 2 runs (2 to 3 atoms): 35 to 36 s each on 8 vCPUs (AMD EPYC, Intel Xeon).", "single points of a molecule or a capped cluster in HSE06-D3(BJ), ωB97M-V, r²SCAN+rVV10, in a triple-zeta basis, in our DFT code, 8 runs (2 to 9 atoms): 4 to 30 s each on 8 vCPUs (AMD EPYC, Intel Xeon).", "CCSD(T) of a molecule or a capped cluster in a triple-zeta basis, with MP2 in a quadruple-zeta one, in our DFT code, 5 runs (6 to 9 atoms): 68 to 228 s each on 16 vCPUs (AMD EPYC 9755, Intel Xeon).", "CCSD(T) of a molecule or a capped cluster in a triple-zeta basis, with MP2 in a quadruple-zeta one, in our DFT code, 3 runs (2 to 7 atoms): 4 to 184 s each on 8 vCPUs (AMD EPYC, Intel Xeon)."]}